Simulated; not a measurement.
{"formula": "Zn2TiON2", "space_group": "Cmc2_1", "property": "a calculation that gave no result", "of": {"calculation": "a search for hops corrected by DFT", "settings": {"ion": "O", "by": "vacancy", "directions": 1}}, "method": {"name": "a search for hops corrected by DFT, for the crystal as relaxed in r²SCAN", "program": "UPET 0.3.1, and the DFT code"}, "notes": ["The remaining notes are on the crystal's structure and ground state.", "The gap in r²SCAN is typically 20 to 30% too narrow, by our tests."], "structure": {"cell": {"a": 9.656, "b": 5.635, "c": 5.343}, "sites": [["Zn", "8b", 0.1786, 0.1464, 0], ["Ti", "4a", 0, 0.3331, 0.4812], ["O", "4a", 0, 0.3497, 0.8424], ["N", "8b", 0.1566, 0.1797, 0.3675]], "relaxed_in": "r²SCAN", "starting_structure": "a calculated one, made by putting other elements into a structure from the Materials Project or the Crystallography Open Database and relaxing it with the learned potential PET-OMat"}, "ground_state": {"method": "r²SCAN", "program": "dft", "energy_above_hull_meV_per_atom": 18, "magnetic_order": "none"}, "notes_on_the_results": {"notes": ["No barrier is given for O by vacancies, since DFT didn't settle the vacancy in 10 steps from the learned potential's structure. The search ran in the learned potential PET-MAD, in a supercell of 72 atoms that repeats every 9.7 Å, with the crystal's lattice held. The vacancy is made by removing O²⁻, against a uniform background charge. Energies are counted from the vacancy's lowest form, and the potential's values, in the same supercell, are in brackets. Those values and all of the potential's other figures below come from structures that the potential relaxed and DFT didn't. The hop calculated in r²SCAN is one of 3.16 Å in the bc plane, with its saddle at 1.33 eV (1.94). DFT's steps broke off before they had settled the lowest vacancy and the saddle at 1.33 eV, so each of those energies is only the last step's, and is no result. The potential's own energies, on structures that it relaxed and DFT didn't, give 1.94 eV in this supercell. Taken as they stand, DFT's give a path along c at 1.33 eV. That figure comes from a run that broke down, so it is no result. In the supercell the potential has 1.94 eV for the saddle that limits its own easiest path, and on the same structures, with no atom moved, a second potential, PET-OMat, has 2.11 eV."]}, "run_times": {"this_calculation": ["The learned potential PET-MAD, relaxations and nudged elastic bands for a vacancy's hops, then single points of the smaller cell in PET-OMat (71 atoms, at least 4 paths, minima and saddles relaxed again with 287 atoms): 17 min on 16 vCPUs (AMD EPYC).", "The learned potential PET-MAD, finite-difference Hessian to precondition DFT's steps, 2 runs (71 atoms): 60 to 68 s each on 4 vCPUs (AMD EPYC).", "r²SCAN single point, 22 runs (71 atoms, 1 k-point, charged cell): 21 to 39 s each on 4 vCPUs (Intel Xeon), summing to 11 min.", "Together these used 5.5 vCPU-hours."]}}